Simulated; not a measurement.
{"what": "The passage of one Pt atom through graphene with no defect, at 6% biaxial tension.", "series": ["Metals through graphene with no defect, at 6% biaxial tension (the metal changes)", "Pt through graphene with no defect, under biaxial tension (the strain changes)"], "method": "Plane-wave PAW DFT in our DFT code, with a smooth cutoff about 570 eV, Gaussian smearing of 0.05 eV, a dipole correction and a search for lower electronic states at each minimum and top. Structures, and every value that names no other method, are from r²SCAN+rVV10 on a shifted 2×2 k-mesh, at its own lattice constant. The values of HSE06+rVV10, rev-vdW-DF2, RPBE are single points at those structures, and not their own minima or saddles. HSE06's rVV10 has our DFT code's own fitted damping. RPBE has no dispersion. Each value under energies includes the change that r²SCAN+rVV10 gave on a shifted 4×4 k-mesh. The periodic cell is neutral, with one guest, and the sheet free-standing, with no substrate, metal film or field. Energies are static, with no zero-point or thermal terms, and with collinear spin and no spin–orbit coupling.", "search": "The learned potential PET-MAD-S 1.6 proposed the structures: it dropped the atom on up to ten spots of each face (or of one, where they're alike) and put it at 16 random places in the sheet, all within 2.3 Å of the cell's middle, and relaxed 4 ways through, of which 1 had its minima relaxed in DFT. The minima and tops given here were then relaxed in r²SCAN+rVV10, with every atom free and the cell fixed, the tops by a climbing elastic band. The atom was also dropped on any of the usual sites that those lacked in r²SCAN+rVV10 itself. The path is the lowest over all those hops, which may be joined through copies by symmetry. Hops that looked far lower than the highest weren't climbed. No path was tried on which the atom stays behind in place of one of the sheet's, so a lower route may exist.", "lab_check": "The barriers are unchecked, as we found no measured one for a metal's passage through a known opening. Against related measurements, mostly on supported sheets or bulk crystals, r²SCAN+rVV10 missed two of our marks. Taking a top under the free atom's energy plus 0.3 eV as passable, it gave 4 of 5 reported outcomes (3 of them inferred with DFT's help), but not the only one that was blocked, Au at bilayer silica. For K on graphene it gave a binding 46% (0.46 eV) stronger, and a height just over 7% lower, than those on graphite, against marks of 25% and 7%. It met our marks on 6 bond lengths in graphene's holes (1.2% off on average; 4 are EXAFS fits of N-doped carbon powders) and on adatoms' sites and magnetism (5 of 6 right, but not Co's site).", "known_errors": "The search can miss a lower path or minimum. A second one, with other random starts and twice the effort, moved 5 of 58 random cases' barriers by over 0.1 eV: one down by 0.4 eV (53%), and four up by 8 to 14%. Another learned potential led DFT to a barrier over 0.1 eV lower in 2 of 27 (by 4 to 5%), and to such a deeper minimum in 1 of 28 (by 7% of its binding). Cells about twice as large moved 10 barriers by 0.05 eV on average (1.5% of their mean, but 45% of the smallest), and their binding energies by up to 7%, though the cases that depend most on the k-mesh weren't among them. In 4 cases VASP, on the same structures, differed by up to 0.02 eV in the barrier (at most 8%) and up to 0.13 eV in the binding energy (29% of that one).", "definitions": "A minimum counts if the guest has pulled none of the sheet's atoms from its place, or else only where no other was found. A landing is the lowest such one that an atom dropped from that side relaxed into, which can lie within the sheet, or at which the proposed paths stopped at over 0.5 Å from the middle on that side, if the way from there has the same top. A barrier is the path's top over that landing, so it leaves out the energy to get away again afterwards. The binding energy is the free atom's and the empty sheet's, less that of the deepest minimum that counts, which needn't lie on the path. A height is over the sheet's middle plane, as that lies about the atom. The solid metal is fcc Pt.", "empty_sheet": {"cell": "C72", "unstrained_lattice_constant_A": 2.455, "faces_are_alike": true, "widest_straight_channel_radius_to_the_nuclei_A": 1.5, "buckling_A": 0.0, "cell_moment_muB": {"r²SCAN+rVV10": 0.0, "HSE06+rVV10": 0.0, "rev-vdW-DF2": 0.0, "RPBE": 0.0}, "work_function_of_the_upper_face_eV": 4.75}, "free_atom_moment_muB": {"r²SCAN+rVV10": 2.0, "HSE06+rVV10": 2.0, "rev-vdW-DF2": 2.0, "RPBE": 2.0}, "energies": {"barrier_from_above_eV": {"r²SCAN+rVV10": 4.65, "HSE06+rVV10": 4.67, "rev-vdW-DF2": 4.75, "RPBE": 5.12}, "binding_energy_eV": {"r²SCAN+rVV10": 2.28, "HSE06+rVV10": 2.13, "rev-vdW-DF2": 2.32, "RPBE": 1.52}, "top_over_the_free_atom_eV": {"r²SCAN+rVV10": 2.38, "HSE06+rVV10": 2.54, "rev-vdW-DF2": 2.44, "RPBE": 3.6}, "deepest_minimum_over_the_solid_metal_eV": {"r²SCAN+rVV10": 3.83}, "top_over_the_solid_metal_eV": {"r²SCAN+rVV10": 8.49}}, "agreement": {"barrier_from_above": "The 4 functionals span 0.47 eV (10% of r²SCAN+rVV10's value), and agree on the sign.", "binding_energy": "The 4 functionals span 0.80 eV (35% of r²SCAN+rVV10's value), and agree on the sign.", "top_over_the_free_atom": "The 4 functionals span 1.22 eV (51% of r²SCAN+rVV10's value), and agree on the sign."}, "rates": {"about": "log₁₀ of the passages a second of an atom at the upper landing, by Arrhenius's law with an assumed, and not calculated, attempt frequency of 10¹³ per second. It leaves out getting away on the far side, and the atom's leaving by easier ways.", "at_100_C": {"r²SCAN+rVV10": -49.8, "HSE06+rVV10": -50.1, "rev-vdW-DF2": -51.2, "RPBE": -56.2, "spread_in_decades": 6.3}, "at_400_C": {"r²SCAN+rVV10": -21.8, "HSE06+rVV10": -22.0, "rev-vdW-DF2": -22.6, "RPBE": -25.3, "spread_in_decades": 3.5}}, "landing_from_above": {"height_A": 1.97, "nearest_neighbours_A": {"C": [2.05, 2.05]}, "guest_hirshfeld_moment_muB": 0.0, "guest_bader_charge_e": 0.07, "largest_move_of_a_sheet_atom_A": 0.13, "cell_moment_muB": {"r²SCAN+rVV10": 0.0, "HSE06+rVV10": 0.0, "rev-vdW-DF2": 0.0, "RPBE": 0.0}, "work_function_of_the_upper_face_eV": 4.51}, "top_of_the_path": {"height_A": 1.18, "nearest_neighbours_A": {"C": [1.94, 1.95, 2.05, 2.05]}, "guest_hirshfeld_moment_muB": 0.0, "guest_bader_charge_e": 0.36, "sheet_bonds_opened": ["C–C from 1.50 to 2.44 Å", "C–C from 1.50 to 2.43 Å"], "largest_move_of_a_sheet_atom_A": 0.77, "cell_moment_muB": {"r²SCAN+rVV10": 0.0, "HSE06+rVV10": 0.0, "rev-vdW-DF2": 0.0, "RPBE": 0.0}, "work_function_of_the_upper_face_eV": 4.5, "energy_of_bending_the_sheet_alone_eV": 7.11}, "path": {"about": "From above to below, in r²SCAN+rVV10, without the finer mesh. Energies count from the landing from above, and the images' include the smearing's entropy.", "steps": [{"minimum_eV": 0.0, "height_A": 1.97, "nearest_neighbours_A": {"C": [2.05, 2.05]}}, {"hop": "climbed", "top_eV": 4.65, "images_height_A": [1.97, 1.74, 1.18, 0.83, 0.7], "images_eV": [0.0, 1.26, 4.65, 4.32, 4.17], "images_cell_moment_muB": [0, 0, 0, 0, 0]}, {"minimum_eV": 4.17, "height_A": 0.7, "nearest_neighbours_A": {"C": [1.91, 1.91, 1.97, 1.97, 2.31, 2.31]}}, {"hop": "climbed", "top_eV": 4.18, "images_height_A": [0.7, 0.62, 0.32, 0.15, -0.03], "images_eV": [4.17, 4.18, 3.65, 3.48, 3.47], "images_cell_moment_muB": [0, 0, 0, 0, 0]}, {"minimum_eV": 3.47, "height_A": -0.03, "nearest_neighbours_A": {"C": [2.0, 2.0, 2.0, 2.0, 2.01, 2.01]}}, {"hop": "climbed", "top_eV": 4.17, "images_height_A": [-0.03, -0.0, -0.22, -0.63, -0.7], "images_eV": [3.47, 3.47, 3.52, 4.17, 4.17], "images_cell_moment_muB": [0, 0, 0, 0, 0]}, {"minimum_eV": 4.17, "height_A": -0.7, "nearest_neighbours_A": {"C": [1.91, 1.91, 1.97, 1.97, 2.31, 2.31]}}, {"hop": "a copy of another by symmetry", "top_eV": 4.65, "images_height_A": [-0.7, -0.83, -1.18, -1.74, -1.97], "images_eV": [4.17, 4.32, 4.65, 1.26, 0.0], "images_cell_moment_muB": [0, 0, 0, 0, 0]}, {"minimum_eV": 0.0, "height_A": -1.97, "nearest_neighbours_A": {"C": [2.05, 2.05]}}]}, "structures": {"about": "Cartesian positions in Å, from r²SCAN+rVV10, of the guest and of 24 of the sheet's atoms about its way.", "cell": [[15.612, 0.0, 0.0], [-7.806, 13.521, 0.0], [0.0, 0.0, 14.0]], "empty": ["C 0.00 1.50 0.00", "C 1.30 0.75 0.00", "C -1.30 3.76 0.00", "C 0.00 3.00 0.00", "C 2.60 -3.00 0.00", "C 1.30 -0.75 0.00", "C 2.60 -1.50 0.00", "C 2.60 1.50 0.00", "C 3.90 0.75 0.00", "C 1.30 3.76 0.00", "C 2.60 3.00 0.00", "C 3.90 -0.75 0.00", "C -3.90 0.75 0.00", "C -2.60 -3.00 0.00", "C -1.30 -3.76 0.00", "C -3.90 -0.75 0.00", "C -2.60 -1.50 0.00", "C -2.60 1.50 0.00", "C -1.30 0.75 0.00", "C -2.60 3.00 0.00", "C 0.00 -3.00 0.00", "C 1.30 -3.76 0.00", "C -1.30 -0.75 0.00", "C 0.00 -1.50 0.00"], "landing_from_above": ["Pt -1.30 0.00 2.02", "C 0.03 1.53 0.03", "C 1.31 0.76 -0.01", "C -1.30 3.76 0.01", "C 0.01 3.02 0.01", "C 2.61 -3.01 -0.01", "C 1.31 -0.76 -0.01", "C 2.61 -1.51 -0.02", "C 2.61 1.51 -0.01", "C 3.91 0.75 -0.01", "C 1.31 3.76 0.00", "C 2.61 3.01 -0.01", "C 3.91 -0.75 -0.02", "C -3.91 0.76 -0.01", "C -2.62 -3.02 0.00", "C -1.30 -3.76 0.00", "C -3.91 -0.76 -0.01", "C -2.64 -1.53 0.02", "C -2.64 1.53 0.03", "C -1.30 0.78 0.13", "C -2.62 3.02 0.01", "C 0.01 -3.02 0.00", "C 1.31 -3.76 -0.01", "C -1.30 -0.78 0.13", "C 0.03 -1.53 0.02"], "top_of_the_path": ["Pt -0.30 0.00 1.35", "C 0.34 1.62 0.27", "C 1.52 0.83 0.04", "C -1.30 3.74 0.09", "C 0.11 3.03 0.11", "C 2.70 -3.04 -0.03", "C 1.52 -0.83 0.04", "C 2.77 -1.54 -0.03", "C 2.77 1.54 -0.03", "C 4.02 0.76 -0.06", "C 1.38 3.79 -0.02", "C 2.70 3.04 -0.03", "C 4.01 -0.76 -0.06", "C -4.11 0.77 -0.04", "C -2.67 -3.04 0.07", "C -1.30 -3.74 0.09", "C -4.11 -0.77 -0.04", "C -2.87 -1.57 0.12", "C -2.87 1.57 0.12", "C -1.90 0.67 0.47", "C -2.67 3.04 0.07", "C 0.11 -3.03 0.11", "C 1.38 -3.79 -0.02", "C -1.90 -0.68 0.47", "C 0.34 -1.62 0.27"]}, "run_times": ["relaxation with r²SCAN+rVV10 in our DFT code (2 atoms): 4 s on 8 vCPUs (AMD EPYC).", "starting structures, relaxed by the learned potential PET-MAD-S 1.6 (72 atoms): 51 s on 4 vCPUs (AMD EPYC).", "r²SCAN+rVV10 relaxations in our DFT code, with searches for lower electronic states, 8 runs (72 to 73 atoms): 77 to 1,284 s each on 16 vCPUs (AMD EPYC, Intel Xeon).", "a search for resting places and paths, by the learned potential PET-MAD-S 1.6 (73 atoms): 532 s on 8 vCPUs (Intel Xeon).", "r²SCAN+rVV10 climbing elastic band in our DFT code, with a search for lower electronic states at its top, 3 runs (73 atoms): 374 to 603 s each on 16 vCPUs (AMD EPYC).", "single points in our DFT code, with searches for lower electronic states, by r²SCAN+rVV10, rev-vdW-DF2, RPBE, 4 runs (1 to 73 atoms): 229 to 1,286 s each on 16 vCPUs (AMD EPYC, Intel Xeon).", "HSE06+rVV10 single point in our DFT code, started from r²SCAN+rVV10's, with searches for lower electronic states, 2 runs (73 atoms): 43 to 51 s each on one H100.", "single points in our DFT code, with searches for lower electronic states, by r²SCAN+rVV10 (72 atoms): 258 s on 16 vCPUs (AMD EPYC).", "HSE06+rVV10 single point in our DFT code, started from r²SCAN+rVV10's, with searches for lower electronic states, 2 runs (1 to 72 atoms): 29 to 45 s each on one H200.", "r²SCAN+rVV10 relaxation of the solid metal in our DFT code (1 atoms): 10 s on 8 vCPUs (AMD EPYC)."]}